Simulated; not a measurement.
{"formula": "YFe4Si", "space_group": "Cmmm", "property": "surface energy and work function", "of": {"face": "(1 1 0)", "terminations": ["Fe, with FeSi at 0.74 Å beneath it as cut", "YFe, with Fe at 1.45 Å beneath it as cut"]}, "method": {"name": "r²SCAN on a slab", "program": "dft", "known_error": "In our r²SCAN tests on four faces of Fe and Ni, work functions were 0.25 to 1.0 eV too low, and Fe's mean surface energy matched measurement; other magnets' are untested."}, "notes": ["The slab was started in the crystal's magnetic order, and no other was tried at the face.", "The surface stress is rough: in our test on one face of a metal, it went from 0.8 to 1.9 N/m with the mesh and the thickness.", "The moments are sizes, for each element's outermost atoms, however deep those lie. Each is within a sphere whose radius is about 0.4 of its atom's shortest bond, so a change in that bond at the face changes the value by that alone.", "The cut breaks 25.0 Y–Fe (2.88 to 3.21 Å), 20.0 Fe–Fe (2.46 to 2.89 Å), 10.0 Y–Si (3.21 Å) and 5.0 Fe–Si (2.52 Å) bonds per nm², for the two new faces together.", "The slab's two sides differ, so its energy and stress are their means, and any pair of numbers is in the order of the terminations.", "The slab is bare and stoichiometric. A learned potential (PET-OMat) chose its cut and starting positions, from which r²SCAN relaxed it, with its middle held. A reconstruction may have been missed, and no other thickness was tried.", "The remaining notes are on the crystal's structure and ground state.", "r²SCAN puts the magnetic metals Cr, Fe and Co too low in energy beside many of their compounds, so one that has been made can seem unstable, most of all where that element is among its competing phases.", "r²SCAN can give a metal moments that are too large, or that the real one lacks, and can choose the wrong order."], "structure": {"cell": {"a": 5.047, "b": 8.717, "c": 3.978}, "sites": [["Y", "2a", 0, 0, 0], ["Fe", "4f", 0.25, 0.25, 0.5], ["Fe", "4i", 0, 0.3308, 0], ["Si", "2c", 0.5, 0, 0.5]], "relaxed_in": "r²SCAN", "starting_structure": "a guess, made by putting other elements into another crystal's structure, and relaxing or resizing it with learned potentials", "slab": {"atoms": 36, "thickness_A": 13.1, "surface_cell": {"a": 3.98, "b": 10.07, "gamma": 90.0}}}, "values": {"mean_surface_energy_J_per_m2": 1.94, "work_function_eV": [3.93, 3.31], "mean_tensile_surface_stress_averaged_over_directions_N_per_m": 1.3, "outer_atoms_move_out_from_slab_middle_A": [{"Fe": -0.09}, {"Fe": -0.1, "Y": -0.02}], "moment_within_spheres_of_topmost_atoms_μB": [{"Fe": 2.88}, {"Fe": 2.93}], "their_moment_within_spheres_in_the_crystal_μB": [{"Fe": 2.57}, {"Fe": 2.59}]}, "ground_state": {"method": "r²SCAN", "program": "dft", "energy_above_hull_meV_per_atom": 57, "magnetic_order": "antiferromagnetic"}, "run_times": {"this_property": ["The learned potential PET-OMat, first guess at the structure, which DFT may not use (12 atoms): 9 s on 4 vCPUs (AMD EPYC).", "The learned potential PET-OMat, screening and relaxations of candidate slabs, 3 runs (at most 96 atoms): from 28 s (1 face) to 3.1 min (12 faces) on 16 vCPUs, summing to 4.5 min.", "r²SCAN relaxation in a fixed cell, 3 runs (spin-polarised, cell with vacuum): from 58 s (24 atoms, 80 k-points, 5 steps) to 5.6 min (36 atoms, 40 k-points, 6 steps) on 16 vCPUs (AMD EPYC), summing to 7.8 min.", "r²SCAN single point, 6 runs (spin-polarised): from 23 s (12 atoms, 1,309 k-points) to 4.4 min (36 atoms, 84 k-points, cell with vacuum) on 16 vCPUs (AMD EPYC), summing to 9.3 min.", "Together these used 5.8 vCPU-hours.", "These runs were for 3 cuts of its faces together."]}}